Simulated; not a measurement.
{"formula": "In4Sb3As", "space_group": "P-43m", "property": "electric field gradients and quadrupole couplings", "method": {"name": "r²SCAN+rVV10", "program": "dft", "known_error": "In our tests on 74 crystals, 83 quadrupole couplings of various elements lay typically 10% from the measured ones, and within 25% four times in five, though small ones can be far off."}, "notes": ["The gradients are for atoms at rest. Vzz is the tensor's principal value of largest size. A coupling is the size of eQVzz/h, for the isotope's tabulated quadrupole moment Q (Stone, IAEA, INDC(NDS)-0833, 2021).", "Spin–orbit coupling is left out, which can move the gradients at and beside In and Sb. In our tests it moved some heavy elements' by next to nothing, and Bi's in Bi₂Se₃ by over half."], "caution": "Some of these results are doubtful; see the notes after them.", "values": {"sites": {"In": {"Vzz_1e21_V_per_m2": 0.68, "asymmetry": 0.0, "isotope": "115In", "quadrupole_coupling_size_MHz": 12.7, "highest_NQR_line_MHz": 2.12}, "Sb": {"Vzz_1e21_V_per_m2": -3.46, "asymmetry": 0.0, "Vzz_axis": "along ⟨100⟩", "isotope": "121Sb", "quadrupole_coupling_size_MHz": 45.5, "highest_NQR_line_MHz": 13.6}, "As": {"Vzz_1e21_V_per_m2": 0.0}}}, "structure": {"cell": {"a": 6.413}, "sites": [["In", "4e", 0.2413, 0.2413, 0.2413], ["Sb", "3c", 0, 0.5, 0.5], ["As", "1a", 0, 0, 0]], "relaxed_in": "r²SCAN+rVV10", "starting_structure": "an ordered model of a disordered alloy, made by putting other elements into a structure from the Materials Project or the Crystallography Open Database and relaxing it with the learned potential PET-OMat"}, "ground_state": {"method": "r²SCAN+rVV10", "program": "dft", "energy_above_hull_meV_per_atom": 15, "magnetic_order": "none"}, "notes_on_the_results": {"notes": ["Among the atoms of Sb, Vzz lies along 3 different directions.", "By Löwdin's projections, Sb's p orbital along the axis of Vzz holds 1.19 electrons, and the two across it 1.17 each on average. These counts move charge from anions to cations, so they compare only between sites with like neighbours, and to about 0.03 electron. In our tests an imbalance of under 0.2 electron followed the gradient poorly.", "At In, a coarser mesh of k-points may change the gradient by up to a quarter, or by 0.04 × 10²¹ V/m² where it is small.", "The remaining notes are on the crystal's structure and ground state.", "The ground state's bands, in r²SCAN+rVV10, touch or overlap only slightly, and that functional can close a real gap."]}, "run_times": {"this_property": ["r²SCAN+rVV10 single point with electric field gradients (8 atoms, 1,458 k-points): 9 s on 16 vCPUs (AMD EPYC).", "r²SCAN+rVV10 single point with electric field gradients (8 atoms, 686 k-points): 22 s on 4 vCPUs (AMD EPYC).", "r²SCAN+rVV10 single point (8 atoms, 500 k-points): 15 s on 4 vCPUs (AMD EPYC).", "Together these used 4.9 vCPU-minutes."]}}